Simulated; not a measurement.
{"material": "amorphous SiO₂/largely crystalline HfO₂ with an oxide layer of 75% Th and 25% Ge", "family": "dipole layers between amorphous silica and largely crystalline hafnia", "design": {"dopant": "Ge", "codopant": "Th", "share": 75}, "added_cations_1e14_per_cm2": {"Ge": 1.81, "Th": 5.44}, "method": "Learned potentials made this structure. NEP89 quenched the two films, and PET-MAD relaxed them, and then, with every mass set to 25 u, melted the middle of the stack at 5000 K, held it at 3200 K for 4.5 ps, cooled it to 1400 K in 9 ps and then to 100 K, and relaxed it. r²SCAN at 500 eV (PAW, Γ point, dipole correction) then relaxed it for up to 12 steps, towards 0.12 eV/Å. Atoms tagged 0 stayed where the potentials put them, and those tagged 2 moved as one body. The undoped stacks' and crystalline oxides' values were calculated beforehand in the DFT code, with the same PAW files. A threshold shift is the vacuum step of a blank, which is the same stack with a layer of HfO₂, less this stack's.", "check_against_measurements": "This method missed its check: for six elements, differences between mean shifts were 0.32 V off, where 0.25 was allowed and predicting no change gives 0.44. That supports a large change's direction, and not its size. The other quantities are unchecked. No measured shift was compared for Ge. No measured shift was compared for Th.", "limits": "There is no silicon channel, gate metal or fixed charge, and the layer was put at the interface by hand. The potentials have no explicit long-range electrostatics. PET-MAD's energies favour large dipoles more than r²SCAN's do, so it probably exaggerates differences between layers. The slab's free faces can set its gap. The melt's height is fixed by an assumed volume for each oxide, which the added thickness mostly repeats.", "note": "This is one small glass. Its step scatters from glass to glass by 0.6 to 1.2 V, depending on the layer, so only the mean of many is a prediction. A state's shares are as the DFT code divides it among the atoms, and another division would give other shares.", "zero_of_the_shifts": "The blank only adds HfO₂ to HfO₂, which should shift nothing, yet its vacuum step lies 0.26 ± 0.05 V from that of the stack with no layer, for an unknown cause. So the zero of these shifts is unsure by about that much, and those from the blank were mostly more negative than the measured ones.", "threshold_shift_of_all_cells_V": {"mean": -0.305, "standard_error": 0.062, "cells": 126, "mean_from_the_stack_with_no_layer": -0.036}, "r2SCAN": {"vacuum_step_hafnia_less_silica_eV": -0.602, "slab_gap_eV": 3.822, "highest_filled_state_shares": {"O": 0.94, "Si": 0.0, "Hf": 0.04, "Th": 0.02, "Ge": 0.0}, "lowest_empty_state_shares": {"O": 0.26, "Si": 0.02, "Hf": 0.02, "Th": 0.7, "Ge": 0.0}, "threshold_shift_V": -0.405, "largest_force_left_eV_per_angstrom": 0.077, "dopants": {"Ge": {"effective_coordination_number": 4.15, "oxygen_bond_angstrom": 1.787, "share_of_its_oxygens_on_Si": 0.56, "share_of_its_oxygens_on_Hf": 0.56}, "Th": {"effective_coordination_number": 5.25, "oxygen_bond_angstrom": 2.296, "share_of_its_oxygens_on_Si": 0.27, "share_of_its_oxygens_on_Hf": 0.83}}, "Si_O_Si_bridges": 41, "oxygens_on_one_Si": 14, "O_O_bonds": 0}, "structure_from_the_learned_potentials": {"cell_angstrom": [10.5, 10.5, 30.0], "elements": "O Si O Si O O O O O O Si O Si O O O O Si O Si O O O Si O O Si O O O O Si Si Si O O Si O Si O O O O O O O Si Si Si O Si O Si Si O Si O O O O Si O Si Si O O O O O O Si O O Hf O O Hf Hf Hf Hf O Hf O O Hf O Hf Hf Hf Hf O Hf O O O Hf O O Hf Hf O O O O O O O O O O O Hf Hf O O O O O Hf O Hf Hf O Hf Hf O O O Hf O O O O O O O Hf O O O O O O O Th O O Th Th O O O Ge O O Th Th Ge O O O O O O Th O O O", "tags": "011100111010010010100100011001100000111000110001110100000111101111111011211212222112122221111221122112222122121211212221211211122221121111121211111111111111111111111111", "positions_angstrom": [[3.092, 1.121, 7.775], [8.555, 9.794, 10.382], [6.112, 4.709, 12.389], [2.505, 7.852, 13.071], [2.183, 6.984, 5.984], [3.866, 6.94, 8.024], [1.629, 2.246, 9.716], [7.066, 9.163, 9.816], [1.016, 2.479, 12.31], [9.058, 6.115, 8.693], [1.877, 9.951, 11.281], [5.565, 9.463, 7.616], [1.804, 0.98, 8.74], [9.567, 8.696, 9.587], [3.583, 2.873, 5.961], [0.832, 9.074, 6.622], [9.742, 3.131, 10.442], [8.568, 6.41, 7.182], [1.952, 10.176, 9.688], [7.041, 9.083, 8.178], [3.903, 4.361, 8.258], [0.293, 9.889, 11.729], [1.005, 6.893, 8.295], [4.42, 4.039, 6.744], [9.868, 6.897, 6.293], [3.314, 2.368, 13.98], [9.218, 4.496, 14.636], [9.535, 0.22, 5.614], [8.294, 2.97, 8.243], [10.401, 6.607, 10.892], [2.64, 8.552, 11.585], [8.001, 0.454, 6.147], [0.483, 0.132, 6.349], [3.167, 1.306, 6.17], [6.786, 10.088, 5.409], [8.024, 4.979, 6.56], [2.577, 5.23, 11.661], [6.627, 7.14, 13.448], [6.654, 4.926, 10.907], [7.524, 7.674, 7.424], [7.779, 2.079, 5.968], [0.487, 0.898, 7.796], [3.996, 8.11, 13.675], [9.37, 7.466, 13.055], [7.997, 10.326, 7.676], [5.934, 3.531, 6.95], [3.774, 6.914, 6.38], [8.386, 2.558, 9.805], [0.791, 3.062, 10.837], [10.438, 10.037, 18.87], [7.532, 3.424, 6.892], [2.189, 6.287, 12.845], [3.947, 5.738, 9.131], [5.308, 9.598, 6.02], [4.627, 8.132, 5.668], [0.841, 7.464, 6.771], [4.285, 0.281, 5.602], [8.49, 0.912, 10.087], [6.233, 1.956, 12.888], [1.227, 1.011, 14.347], [2.08, 1.648, 13.193], [4.343, 5.45, 5.916], [10.179, 7.11, 9.379], [6.649, 6.338, 14.882], [7.168, 3.441, 10.417], [3.865, 7.167, 16.516], [1.318, 4.556, 10.921], [3.094, 6.132, 10.4], [8.661, 2.964, 14.596], [1.712, 0.873, 5.537], [9.309, 6.182, 12.06], [5.54, 5.616, 9.873], [3.704, 3.08, 22.584], [4.702, 8.814, 15.663], [3.043, 4.36, 16.498], [8.904, 8.326, 24.539], [1.052, 8.286, 18.863], [10.201, 3.075, 24.167], [2.29, 8.328, 23.066], [4.953, 3.076, 24.169], [6.425, 10.076, 22.777], [9.09, 10.048, 20.407], [4.668, 1.927, 18.22], [8.954, 6.575, 22.581], [1.285, 1.037, 19.024], [8.904, 1.328, 24.539], [10.201, 6.575, 24.167], [10.202, 10.075, 24.168], [7.538, 1.326, 23.063], [3.452, 6.57, 20.449], [2.411, 8.309, 20.969], [6.618, 4.686, 19.177], [2.548, 9.916, 18.866], [8.953, 10.075, 22.582], [3.655, 8.329, 24.542], [5.043, 3.475, 13.481], [7.962, 5.456, 15.062], [3.655, 4.832, 24.543], [2.289, 4.829, 23.067], [3.734, 9.847, 20.461], [2.271, 6.533, 18.816], [0.845, 4.826, 24.589], [3.655, 1.329, 24.542], [8.905, 4.827, 24.54], [1.176, 6.578, 22.778], [7.748, 8.417, 20.78], [8.955, 3.076, 22.581], [6.098, 8.325, 24.587], [1.883, 3.004, 18.64], [6.426, 3.075, 22.778], [10.332, 1.525, 20.373], [4.952, 10.075, 24.168], [1.071, 9.98, 15.657], [10.351, 4.663, 15.789], [6.097, 1.326, 24.59], [7.594, 6.458, 18.948], [1.176, 3.076, 22.78], [1.176, 10.078, 22.779], [7.539, 4.826, 23.064], [7.864, 10.323, 18.752], [2.288, 1.327, 23.067], [9.137, 6.54, 20.289], [2.639, 1.181, 20.786], [7.538, 8.326, 23.064], [6.531, 1.415, 19.104], [2.436, 4.867, 20.995], [4.697, 8.073, 19.801], [3.704, 10.077, 22.583], [4.952, 6.575, 24.167], [6.425, 6.575, 22.777], [3.704, 6.579, 22.583], [7.835, 4.826, 20.952], [5.875, 2.977, 20.194], [0.847, 8.326, 24.591], [7.94, 3.052, 18.754], [1.03, 8.462, 16.894], [9.075, 3.077, 20.478], [5.52, 10.48, 19.998], [10.172, 4.654, 19.856], [0.847, 1.325, 24.591], [1.304, 1.032, 16.988], [6.097, 4.825, 24.589], [7.806, 1.299, 20.907], [3.171, 10.12, 15.654], [0.866, 5.0, 17.768], [10.162, 6.785, 18.482], [9.576, 9.939, 14.585], [5.921, 8.706, 12.345], [3.491, 1.9, 16.361], [6.422, 7.467, 16.013], [5.616, 9.887, 17.053], [8.248, 9.573, 11.992], [4.367, 5.501, 16.434], [5.621, 4.927, 17.49], [7.926, 5.977, 11.188], [7.332, 1.258, 14.555], [3.694, 3.198, 20.166], [9.987, 9.091, 13.126], [2.716, 0.557, 12.126], [1.286, 8.608, 13.864], [10.253, 8.23, 20.564], [4.908, 5.292, 20.054], [5.989, 9.796, 14.148], [9.615, 4.946, 13.077], [6.534, 8.493, 18.601], [3.591, 4.142, 12.195], [5.564, 2.431, 15.363], [5.284, 5.317, 14.849]]}, "structure_after_r2SCAN": {"cell_angstrom": [10.5, 10.5, 30.0], "elements": "O Si O Si O O O O O O Si O Si O O O O Si O Si O O O Si O O Si O O O O Si Si Si O O Si O Si O O O O O O O Si Si Si O Si O Si Si O Si O O O O Si O Si Si O O O O O O Si O O Hf O O Hf Hf Hf Hf O Hf O O Hf O Hf Hf Hf Hf O Hf O O O Hf O O Hf Hf O O O O O O O O O O O Hf Hf O O O O O Hf O Hf Hf O Hf Hf O O O Hf O O O O O O O Hf O O O O O O O Th O O Th Th O O O Ge O O Th Th Ge O O O O O O Th O O O", "tags": "011100111010010010100100011001100000111000110001110100000111101111111011211212222112122221111221122112222122121211212221211211122221121111121211111111111111111111111111", "positions_angstrom": [[3.092, 1.121, 7.775], [8.602, 9.754, 10.392], [6.105, 4.471, 12.39], [2.291, 7.747, 12.929], [2.183, 6.984, 5.984], [3.866, 6.94, 8.024], [1.614, 2.231, 9.724], [7.088, 9.137, 9.796], [0.806, 2.244, 12.248], [9.058, 6.115, 8.693], [1.622, 9.8, 11.172], [5.565, 9.463, 7.616], [1.804, 0.98, 8.74], [9.564, 8.658, 9.528], [3.583, 2.873, 5.961], [0.832, 9.074, 6.622], [9.668, 3.107, 10.398], [8.568, 6.41, 7.182], [1.876, 10.13, 9.622], [7.041, 9.083, 8.178], [3.903, 4.361, 8.258], [0.013, 9.84, 11.587], [1.005, 6.893, 8.295], [4.42, 4.039, 6.744], [9.868, 6.897, 6.293], [3.144, 2.203, 13.787], [8.918, 4.329, 14.463], [9.535, 0.22, 5.614], [8.294, 2.97, 8.243], [10.327, 6.562, 10.894], [2.231, 8.331, 11.397], [8.001, 0.454, 6.147], [0.483, 0.132, 6.349], [3.167, 1.306, 6.17], [6.786, 10.088, 5.409], [8.024, 4.979, 6.56], [2.536, 5.113, 11.626], [6.285, 7.011, 13.249], [6.57, 4.799, 10.906], [7.524, 7.674, 7.424], [7.779, 2.079, 5.968], [0.487, 0.898, 7.796], [3.755, 8.203, 13.474], [9.132, 7.336, 13.001], [7.997, 10.326, 7.676], [5.934, 3.531, 6.95], [3.774, 6.914, 6.38], [8.325, 2.498, 9.788], [0.694, 2.983, 10.834], [10.01, 9.553, 18.753], [7.532, 3.424, 6.892], [2.183, 6.145, 12.845], [3.947, 5.738, 9.131], [5.308, 9.598, 6.02], [4.627, 8.132, 5.668], [0.841, 7.464, 6.771], [4.285, 0.281, 5.602], [8.472, 0.864, 10.083], [6.04, 1.618, 12.833], [1.138, 0.914, 14.418], [1.878, 1.441, 13.131], [4.343, 5.45, 5.916], [10.18, 7.084, 9.378], [6.32, 6.162, 14.662], [7.045, 3.318, 10.348], [3.553, 7.036, 16.266], [1.204, 4.467, 11.016], [2.99, 6.034, 10.348], [8.354, 2.81, 14.359], [1.712, 0.873, 5.537], [9.186, 6.066, 11.99], [5.478, 5.585, 9.909], [3.168, 2.535, 22.36], [4.459, 8.703, 15.532], [2.632, 4.185, 16.248], [8.368, 7.782, 24.315], [0.597, 7.812, 18.714], [9.665, 2.53, 23.943], [1.754, 7.783, 22.842], [4.417, 2.531, 23.944], [5.888, 9.531, 22.552], [8.603, 9.53, 20.223], [4.199, 1.537, 17.908], [8.417, 6.03, 22.357], [0.825, 0.565, 18.878], [8.368, 0.784, 24.314], [9.665, 6.03, 23.942], [9.666, 9.53, 23.944], [7.002, 0.781, 22.839], [3.006, 6.03, 20.229], [1.906, 7.761, 20.725], [6.149, 4.157, 18.907], [2.095, 9.445, 18.672], [8.417, 9.53, 22.357], [3.119, 7.784, 24.318], [4.922, 3.216, 13.371], [7.652, 5.302, 14.832], [3.118, 4.287, 24.319], [1.752, 4.284, 22.843], [3.255, 9.312, 20.264], [1.895, 6.092, 18.551], [0.309, 4.281, 24.365], [3.118, 0.784, 24.317], [8.368, 4.282, 24.315], [0.64, 6.033, 22.554], [7.239, 7.872, 20.562], [8.418, 2.531, 22.356], [5.562, 7.78, 24.363], [1.588, 2.522, 18.388], [5.89, 2.53, 22.554], [9.848, 1.082, 20.157], [4.416, 9.53, 23.944], [0.778, 9.638, 15.574], [10.002, 4.407, 15.654], [5.561, 0.78, 24.365], [7.194, 5.912, 18.729], [0.639, 2.531, 22.555], [0.64, 9.533, 22.555], [7.003, 4.281, 22.839], [7.425, 9.726, 18.573], [1.752, 0.782, 22.843], [8.677, 5.994, 20.109], [2.136, 0.666, 20.606], [7.002, 7.781, 22.84], [6.009, 0.812, 18.719], [1.954, 4.341, 20.743], [4.258, 7.567, 19.655], [3.168, 9.532, 22.359], [4.416, 6.03, 23.943], [5.888, 6.03, 22.552], [3.168, 6.034, 22.359], [7.294, 4.287, 20.714], [5.464, 2.416, 19.876], [0.31, 7.781, 24.367], [7.449, 2.495, 18.424], [0.576, 8.111, 16.728], [8.488, 2.521, 20.245], [4.984, 10.062, 19.806], [9.647, 4.11, 19.662], [0.31, 0.78, 24.367], [0.776, 0.664, 16.872], [5.561, 4.28, 24.365], [7.317, 0.754, 20.672], [2.873, 9.898, 15.644], [0.457, 4.529, 17.671], [9.767, 6.29, 18.329], [9.372, 9.817, 14.497], [5.765, 8.741, 12.257], [2.911, 1.746, 16.163], [6.116, 7.253, 15.841], [5.381, 9.683, 17.004], [8.134, 9.486, 11.973], [3.947, 5.339, 16.196], [5.139, 4.817, 17.336], [7.838, 5.839, 11.098], [7.082, 1.092, 14.636], [3.298, 2.646, 20.016], [9.707, 8.975, 13.02], [2.481, 0.295, 12.114], [1.032, 8.466, 13.698], [9.756, 7.713, 20.393], [4.464, 4.726, 19.888], [5.851, 9.623, 14.159], [9.475, 4.813, 12.976], [6.096, 7.909, 18.428], [3.571, 4.0, 12.033], [5.326, 2.29, 15.257], [4.957, 5.144, 14.667]]}, "run_times": ["melt and quench of 2 cells with the learned potential PET-MAD, 64 runs (168 atoms): 3,576 to 6,918 s each on 4 vCPUs (AMD EPYC, Intel Xeon).", "r²SCAN relaxation, 127 runs (168 atoms): 183 to 1,219 s each on 16 vCPUs (AMD EPYC, Intel Xeon).", "HSE06 single point, 4 runs (168 atoms): 518 to 1,259 s each on 16 vCPUs (AMD EPYC, Intel Xeon)."]}